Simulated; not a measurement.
{"formula": "La2AgAu3Zn4", "space_group": "P-4m2", "property": "orbital make-up of the electronic states", "method": {"name": "r²SCAN, with Löwdin's projections of the states", "program": "our DFT code", "known_error": "In our tests on 61 crystals, our DFT code and VASP agreed within 0.05 eV on a centre and 1 point on a share nine times in ten, but another choice of orbitals often changes a share by 10 to 60% of itself, and typically moves a centre by 0.1 eV, or by 0.3 for an early metal's d and 0.7 for a metal's p."}, "notes": ["Our DFT code projects the states on free atoms' orbitals, made orthogonal by Löwdin's method, and our own script averages over energy, so counts and shares are approximate.", "A shell's centre is the mean energy of the middle 80% of its filled states, over all its element's atoms, and its marks are the means around their 10% and 90% points. Its count includes its share of the bonds, so a formally empty shell has one too.", "In our tests against measurement (in arXiv:1505.05245 and arXiv:2007.11150), r²SCAN put the d states of Zn and Cd 1.6 to 3.2 eV too high.", "Energies are from the Fermi level, and states are counted down to −12 eV, or −17 for La 5d and Zn 3d. A shell may have gaps between its marks, so its centre is a mean and needn't be a level. Weight in a distant band can pull a mark far out, and the centre too.", "Densities of states are of both spins, and are converged to about 5%, except beside narrow peaks and in dips. Those at the Fermi level are averaged over about 0.1 eV, so beside a steep edge they take in its tail.", "The d shell of La is wide enough to take in part of the neighbours' states, so its weight in the filled states and at the Fermi level can be too high.", "The f shell of La is empty in the free atom, so its count is mixed in from other states, and its weight in the filled states and at the Fermi level depends much on the projection.", "These states are calculated without spin–orbit coupling, which would split Au 5d."], "caution": "Some of these results are doubtful; see the notes after them.", "structure": {"cell": {"a": 4.329, "c": 11.048}, "sites": [["La", "2g", 0, 0.5, 0.2553], ["Ag", "1a", 0, 0, 0], ["Au", "1b", 0.5, 0.5, 0], ["Au", "2g", 0, 0.5, 0.6356], ["Zn", "1c", 0.5, 0.5, 0.5], ["Zn", "1d", 0, 0, 0.5], ["Zn", "2g", 0, 0.5, 0.868]], "relaxed_in": "r²SCAN", "starting_structure": "a calculated one from the Alexandria database"}, "values": {"filled_shells": {"La 5d": {"electrons_per_atom": 2.4, "centre_eV": -2.37, "lower_mark_eV": -6.3, "upper_mark_eV": -0.2}, "La 4f": {"electrons_per_atom": 0.2, "centre_eV": -1.78, "lower_mark_eV": -5.6, "upper_mark_eV": -0.1}, "Ag 4d": {"electrons_per_atom": 9.8, "centre_eV": -5.04, "lower_mark_eV": -6.4, "upper_mark_eV": -4.0}, "Au 5d": {"electrons_per_atom": 9.7, "centre_eV": -4.95, "lower_mark_eV": -6.5, "upper_mark_eV": -4.0}, "Zn 3d": {"electrons_per_atom": 10.0, "centre_eV": -7.47, "lower_mark_eV": -7.7, "upper_mark_eV": -6.6}}, "states_at_the_fermi_level_per_eV_per_atom": 0.68, "mean_states_per_eV_per_atom_in_ranges_from_the_fermi_level": {"−1.5 to 0 eV": 0.43, "−0.3 to 0 eV": 0.59, "0 to 0.3 eV": 0.69, "0 to 1.5 eV": 0.56}, "shares_at_the_fermi_level_percent": {"La 5d": 41, "La 4f": 5, "Au 5d": 3, "Ag 4d": 1, "Zn 3d": 1, "the rest": 50}, "states_at_the_fermi_level_per_eV_per_atom_of_its_element": {"La 5d": 1.38, "La 4f": 0.17, "Ag 4d": 0.051, "Au 5d": 0.074, "Zn 3d": 0.009}}, "ground_state": {"method": "r²SCAN", "program": "our DFT code", "energy_above_hull_meV_per_atom": 17, "magnetic_order": "none"}, "notes_on_the_results": {"notes": ["Within 1.5 eV of the Fermi level the density of states, per eV and atom and averaged over about 0.1 eV, is highest (0.70) at +0.10 eV. Within 1.5 eV of the Fermi level it is lowest (0.21) at the lower end of that range.", "The rest of the states lies in shells that aren't named, such as most elements' outer s, or in no orbital, as between the atoms. At the Fermi level it is so large that the named shells are a poor description. Most metals' empty p shells aren't projected on, so their neighbours' counts and shares take in part of that weight."]}, "run_times": {"this_property": ["Our DFT code, r²SCAN single point with density of states (10 atoms, 256 k-points, 1,350-point k-mesh for the density of states): 35 s on 16 vCPUs (AMD EPYC)."]}}